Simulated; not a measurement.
{"formula": "CsRbSrF4", "space_group": "I4mm", "property": "relaxed structure and formation energy", "method": {"name": "r²SCAN", "program": "dft", "known_error": "On oxides and halides in our tests, it missed measured formation enthalpies by 0.07 eV per atom and volumes by 1% on average. Its competing phases and elements may have used any of our builds. Put on one zero, their energies agreed within 0.13 meV per atom in nine of ten, but about one magnetic run in fifty ended in another state."}, "notes": ["A learned potential took the relaxation's first steps, and DFT finished it. No distortion of lower symmetry was looked for, except any that an order of spins or orbitals brings, so the crystal may be unstable against one.", "The hull is built from a list of measured and predicted phases of these elements, in the same method. Most of those were relaxed by a learned potential and then loosely by DFT, which in a few left the potential's cell as it was.", "A label such as F1 counts that element's sites, in the structure's order.", "The formation energy is relative to bcc Cs, bcc Rb, fcc Sr (ferromagnetic in r²SCAN, unlike the real metal; the moments lower that metal by about 8 meV per Sr atom) and F₂ molecules.", "Our list of phases has no other structure of this formula, so none was compared.", "The gap of a halide in r²SCAN is typically 25 to 35% too narrow, by our tests."], "values": {"formation_energy_eV_per_atom": -3.406, "energy_above_hull_meV_per_atom": 47, "cohesive_energy_eV_per_atom": 4.37, "band_gap_eV": 6.32, "gap_is_direct": true, "least_direct_gap_eV": 6.32, "density_g_per_cm3": 3.92, "volume_Å3_per_atom": 23.1, "magnetic_order": "none", "dimensions_of_bonding": 3, "is_polar": true, "nearest_neighbours_Å": {"Sr–F": 2.36, "Rb–F": 2.75, "Cs–F": 2.76}, "neighbours": {"Cs": "9 F (1 at 2.76, 4 at 3.25 and 4 at 3.34 Å)", "Rb": "9 F (1 at 2.75, 4 at 3.12 and 4 at 3.34 Å)", "Sr": "6 F (4 at 2.36, 1 at 2.37 and 1 at 2.41 Å) [SrF₆ octahedron]", "F1": "1 Sr at 2.41 Å, 1 Rb at 2.75 Å and 4 Cs at 3.34 Å", "F2": "1 Sr at 2.37 Å, 1 Cs at 2.76 Å and 4 Rb at 3.34 Å", "F3": "2 Sr at 2.36 Å (176° apart), 2 Rb at 3.12 Å and 2 Cs at 3.25 Å"}, "shortest_distances_of_other_pairs_Å": {"Rb–Sr": 3.95, "Cs–Sr": 3.97}, "lowest_mixture_of_other_formulas": [{"formula": "SrF2", "space_group": "Fm-3m", "share_of_atoms": 0.429, "formation_energy_eV_per_atom": -4.24, "structure_is_from": "the Materials Project"}, {"formula": "CsF", "space_group": "Fm-3m", "share_of_atoms": 0.286, "formation_energy_eV_per_atom": -2.856, "structure_is_from": "the Materials Project"}, {"formula": "RbF", "space_group": "Fm-3m", "share_of_atoms": 0.286, "formation_energy_eV_per_atom": -2.87, "structure_is_from": "the Materials Project"}], "energy_above_that_mixture_meV_per_atom": 47}, "structure": {"cell": {"a": 4.711, "c": 14.573}, "sites": [["Cs", "2a", 0, 0, 0], ["Rb", "2a", 0, 0, 0.2939], ["Sr", "2a", 0, 0, 0.648], ["F", "2a", 0, 0, 0.4823], ["F", "2a", 0, 0, 0.8106], ["F", "4b", 0, 0.5, 0.1538]], "relaxed_in": "r²SCAN", "before_relaxation": {"source": "a calculated one from the Alexandria database", "space_group": "I4mm", "cell": {"a": 4.78, "c": 14.681}, "sites": [["Cs", "2a", 0, 0, 0], ["Rb", "2a", 0, 0, 0.2965], ["Sr", "2a", 0, 0, 0.6493], ["F", "2a", 0, 0, 0.4845], ["F", "2a", 0, 0, 0.812], ["F", "4b", 0, 0.5, 0.1549]]}}, "notes_on_the_results": {"notes": ["Through its 6 F, Sr shares corners with 4 Sr (Sr–F–Sr 176°). That count leaves out Cs and Rb.", "No moments survive from a start with parallel spins.", "The band gap is direct, at Γ."]}, "run_times": {"relaxation_and_ground_state": ["The learned potential PET-MAD, first guess at the structure, which DFT may not use (7 atoms): 14 s on 4 vCPUs (AMD EPYC).", "r²SCAN single point, 2 runs (7 atoms): 8 s (243 k-points) and 12 s (75 k-points, spin-polarised) on 4 vCPUs (Intel Xeon).", "r²SCAN relaxation (7 atoms, 75 k-points, 4 steps): 11 s on 4 vCPUs (Intel Xeon).", "r²SCAN single point with band energies, 2 runs (7 atoms, 75 k-points): 9 s (bands at 54 k-points) and 11 s (bands at 21 k-points) on 4 vCPUs (Intel Xeon).", "Together these used 4.3 vCPU-minutes."]}}